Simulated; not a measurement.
{"material": "amorphous La₅₃Si₂₆Al₂₁ oxide", "family": "amorphous high-κ oxides", "design": {"base": "La", "second": "Si", "second_percent": 26, "third": "Al", "third_percent": 21, "fourth": null, "fourth_percent": 0, "nitrogen": 0}, "nominal_atomic_percent": {"Al": 7.98, "La": 20.15, "O": 61.98, "Si": 9.89}, "method": "One cell of this glass, which learned potentials quenched from the melt and DFT then relaxed. One cell's values scatter about the glass's. Springs kept the hot anions from pairing. So fast a quench leaves more disorder than a real glass has, and the composition may really crystallise or unmix. VASP then calculated the cells in r²SCAN+rVV10 at one k-point, without spin. A learned potential proposes how the ions follow a strain or a field, and directions in which it slides are pinned. That can leave one cell's modulus a fifth too high. The moduli are Voigt's averages, an upper bound. Neighbours are counted within 1.32 times the cation's usual distance to its three nearest anions, and their means are over the cations. The mean bond length averages each kind of bond's median. The formation energy is from the elements' crystals and molecules, with no correction. The electrons' responses are plain r²SCAN's. The spectrum is of independent electrons on a finer mesh, with the empty bands raised by HSE06's shift. Tauc's line is fitted where α is 30,000 to 200,000 per cm, and no gap is given where it ends well below the cells' lowest transitions. The index is at 633 nm, from ε∞ in a finite field, with that spectrum's dispersion.", "check_against_measurements": {"summary": "Against measurements on dense films and bulk glasses of oxides and oxynitrides, this method's mean error, and its root-mean-square error in a change, were: density 1% low and 5% (45 cases); Young's modulus 18% low and 21% (29 cases); index 1% high and 3% (34 cases); dielectric constant κ 3% low and 37% (76 cases); Tauc gap 13% low and 23% (31 cases, and 1 with no value). Over amorphous materials of all sorts, they were 1% high and 2% for 50 bond lengths, and 1% high and 13% for 53 coordination numbers. No formation energy or thermal conductivity was compared.", "properties": {"density": {"bar": "met", "least_change_taken_as_resolved": "12%"}, "Young's modulus": {"bar": "missed, with an error in a change of 21% (23% among films), against a bar of 11% and 64% for predicting no change", "least_change_taken_as_resolved": "26%"}, "refractive index": {"bar": "missed, with an error in a change of 4.1% among films, against a bar of 3.5% and 19% for predicting no change", "least_change_taken_as_resolved": "7%"}, "dielectric constant κ": {"bar": "missed, with an error in a change of 37% (45% among films), against a bar of 15% and 90% for predicting no change", "least_change_taken_as_resolved": "57%"}, "Tauc gap": {"bar": "missed, with an error in a change of 23%, against a bar of 9% and 39% for predicting no change", "least_change_taken_as_resolved": "26%"}, "mean bond length": {"bar": "missed, with an error in a change of 2.7% among films, against a bar of 2% and 22% for predicting no change", "least_change_taken_as_resolved": "4%"}, "mean coordination number": {"bar": "missed, with an error in a change of 13% (15% among films), against a bar of 10% and 69% for predicting no change", "least_change_taken_as_resolved": "17%"}}}, "atoms_in_the_cell": {"Al": 8, "La": 20, "O": 62, "Si": 10}, "density_g_per_cm3": 5.081, "youngs_modulus_gpa": 103.6, "mean_coordination": 5.974, "mean_bond_length_angstrom": 2.246, "formation_energy_ev_per_atom": -3.491, "static_dielectric_constant": 15.328, "refractive_index": 1.886, "tauc_gap_ev": 5.761, "bulk_modulus_gpa": 90.251, "shear_modulus_gpa": 39.582, "electronic_dielectric_constant": 3.478, "hse06_gap_between_levels_at_gamma_ev": 5.458, "failures": [], "structure_from_the_learned_potential": {"cubic_cell_side_angstrom": 11.186, "positions_angstrom": {"Al": [[9.372, 6.762, 8.313], [5.888, 2.818, 7.419], [10.955, 2.535, 6.746], [11.176, 4.16, 0.79], [5.283, 10.14, 8.59], [5.556, 7.464, 0.611], [7.643, 9.853, 1.588], [0.922, 9.484, 2.776]], "La": [[10.655, 8.157, 0.147], [1.089, 5.085, 8.832], [10.136, 0.667, 0.672], [4.913, 9.231, 3.423], [2.519, 6.438, 1.586], [7.505, 1.484, 3.88], [3.151, 6.903, 5.439], [2.969, 10.752, 0.761], [10.909, 6.338, 3.982], [8.453, 4.812, 5.866], [8.423, 3.302, 9.326], [6.094, 1.276, 0.037], [1.123, 3.054, 3.702], [7.93, 9.011, 5.705], [8.328, 4.608, 1.614], [8.833, 11.09, 8.281], [4.985, 4.846, 9.928], [5.168, 4.768, 3.037], [2.284, 10.519, 5.687], [2.982, 1.587, 8.768]], "O": [[8.986, 0.025, 5.158], [9.21, 6.846, 2.274], [0.086, 10.201, 4.141], [9.651, 5.065, 8.326], [1.75, 5.596, 3.844], [6.501, 10.466, 7.212], [8.818, 7.441, 9.94], [11.077, 7.444, 8.366], [6.007, 2.353, 9.096], [4.624, 11.115, 9.933], [6.246, 6.983, 10.175], [1.087, 2.767, 0.839], [4.675, 5.871, 0.74], [10.679, 4.466, 2.455], [9.149, 9.644, 0.799], [8.444, 1.054, 10.204], [9.85, 6.963, 6.256], [4.157, 6.961, 3.267], [6.706, 3.75, 0.172], [4.234, 0.484, 4.782], [2.778, 3.876, 10.284], [1.056, 8.127, 5.925], [2.604, 1.353, 2.921], [6.923, 9.447, 9.403], [4.279, 0.098, 7.23], [2.624, 9.613, 3.073], [7.76, 8.943, 3.158], [7.669, 6.799, 4.497], [3.672, 1.889, 0.285], [2.568, 2.845, 5.5], [1.846, 9.036, 9.962], [1.504, 0.467, 10.264], [10.645, 10.18, 9.686], [6.208, 1.679, 6.129], [4.009, 8.982, 5.532], [0.622, 10.252, 1.247], [2.437, 5.169, 6.91], [4.227, 8.71, 8.628], [9.738, 3.433, 0.116], [10.184, 1.307, 3.197], [6.998, 4.157, 7.411], [6.384, 10.612, 4.805], [0.599, 7.81, 2.37], [3.855, 8.292, 0.155], [2.953, 6.573, 9.555], [7.692, 7.386, 7.816], [10.585, 3.839, 5.554], [4.431, 4.797, 5.282], [6.703, 6.65, 1.996], [5.221, 2.414, 3.227], [7.612, 3.9, 3.687], [7.651, 0.427, 1.785], [9.436, 2.042, 7.559], [4.798, 0.123, 2.205], [0.216, 1.192, 5.561], [1.509, 10.73, 7.885], [0.959, 2.843, 8.02], [3.033, 4.06, 1.843], [0.519, 5.66, 0.061], [10.007, 9.415, 6.925], [6.17, 9.071, 1.085], [4.217, 3.392, 7.517]], "Si": [[5.497, 0.164, 6.053], [7.322, 7.894, 9.367], [4.162, 1.195, 3.286], [7.828, 7.319, 2.965], [10.934, 8.093, 6.853], [3.366, 4.002, 6.24], [3.279, 8.129, 9.78], [2.672, 3.12, 0.568], [10.431, 0.369, 4.515], [1.028, 10.383, 9.365]]}}, "structure_relaxed_by_dft": {"cubic_cell_side_angstrom": 11.172, "positions_angstrom": {"Al": [[9.358, 6.758, 8.297], [5.876, 2.82, 7.407], [10.95, 2.529, 6.747], [11.15, 4.16, 0.804], [5.267, 10.13, 8.578], [5.554, 7.442, 0.611], [7.636, 9.858, 1.581], [0.929, 9.474, 2.777]], "La": [[10.632, 8.155, 0.144], [1.073, 5.083, 8.83], [10.153, 0.68, 0.662], [4.919, 9.209, 3.403], [2.503, 6.435, 1.573], [7.496, 1.477, 3.885], [3.124, 6.893, 5.409], [2.959, 10.727, 0.752], [10.859, 6.34, 3.947], [8.456, 4.786, 5.885], [8.407, 3.29, 9.313], [6.077, 1.267, 0.048], [1.107, 3.044, 3.707], [7.939, 8.988, 5.685], [8.3, 4.589, 1.606], [8.809, 11.073, 8.273], [4.978, 4.831, 9.907], [5.159, 4.75, 3.036], [2.288, 10.514, 5.672], [2.984, 1.588, 8.768]], "O": [[8.98, 0.02, 5.156], [9.212, 6.858, 2.171], [0.095, 10.182, 4.145], [9.644, 5.056, 8.32], [1.719, 5.587, 3.838], [6.49, 10.442, 7.2], [8.797, 7.418, 9.931], [11.068, 7.444, 8.376], [5.981, 2.326, 9.077], [4.601, 11.091, 9.933], [6.227, 6.977, 10.152], [1.071, 2.765, 0.858], [4.672, 5.851, 0.737], [10.638, 4.46, 2.463], [9.14, 9.656, 0.788], [8.437, 1.062, 10.19], [9.855, 6.963, 6.259], [4.146, 6.948, 3.256], [6.69, 3.728, 0.17], [4.245, 0.49, 4.777], [2.768, 3.865, 10.275], [1.077, 8.146, 5.935], [2.588, 1.342, 2.93], [6.917, 9.453, 9.402], [4.273, 0.1, 7.221], [2.632, 9.588, 3.068], [7.756, 8.939, 3.149], [7.803, 6.773, 4.456], [3.66, 1.876, 0.291], [2.556, 2.826, 5.502], [1.85, 9.039, 9.959], [1.486, 0.485, 10.26], [10.626, 10.173, 9.664], [6.211, 1.68, 6.12], [4.031, 8.962, 5.516], [0.624, 10.243, 1.248], [2.428, 5.17, 6.905], [4.226, 8.693, 8.627], [9.717, 3.443, 0.112], [10.187, 1.306, 3.189], [6.96, 4.182, 7.437], [6.383, 10.584, 4.796], [0.6, 7.804, 2.364], [3.848, 8.276, 0.171], [2.937, 6.559, 9.56], [7.683, 7.403, 7.795], [10.571, 3.837, 5.555], [4.425, 4.783, 5.276], [6.686, 6.64, 2.005], [5.219, 2.401, 3.19], [7.611, 3.877, 3.698], [7.633, 0.443, 1.792], [9.416, 2.045, 7.534], [4.788, 0.111, 2.188], [0.226, 1.192, 5.561], [1.518, 10.733, 7.87], [0.959, 2.85, 8.026], [3.029, 4.056, 1.853], [0.521, 5.655, 0.077], [9.993, 9.409, 6.924], [6.175, 9.049, 1.08], [4.204, 3.388, 7.517]], "Si": [[5.497, 0.156, 6.044], [7.31, 7.897, 9.353], [4.154, 1.185, 3.274], [7.852, 7.319, 2.922], [10.936, 8.096, 6.859], [3.351, 3.994, 6.237], [3.271, 8.117, 9.779], [2.661, 3.11, 0.577], [10.428, 0.366, 4.512], [1.025, 10.381, 9.35]]}}, "run_times": ["melt and quench on the learned potential PET-MAD-S 1.6 (with VASP's single points, to correct its pressure), 6 runs (97 to 100 atoms): 5,161 to 6,052 s each on 4 vCPUs (AMD EPYC).", "r²SCAN+rVV10 relaxation in VASP, 6 runs (97 to 100 atoms): 494 to 1,225 s each on 16 vCPUs (AMD EPYC).", "r²SCAN response to a field in VASP, 4 runs (100 atoms): 1,219 to 2,667 s each on 16 vCPUs (AMD EPYC, Intel Xeon).", "r²SCAN+rVV10 force constants in VASP, 4 runs (100 atoms): 1,129 to 1,987 s each on 16 vCPUs (AMD EPYC).", "r²SCAN+rVV10 elastic constants in VASP, 6 runs (97 to 100 atoms): 1,597 to 2,985 s each on 16 vCPUs (AMD EPYC, Intel Xeon).", "HSE06 levels in VASP, 4 runs (100 atoms): 262 to 398 s each on 16 vCPUs (AMD EPYC, Intel Xeon).", "r²SCAN optical spectrum in VASP, 4 runs (100 atoms): 812 to 1,542 s each on 16 vCPUs (AMD EPYC, Intel Xeon).", "r²SCAN response to a field in VASP (again, by damped steps, as the Born charges had missed their sum rule), 2 runs (100 atoms): 1,663 to 4,048 s each on 16 vCPUs (AMD EPYC, Intel Xeon)."]}